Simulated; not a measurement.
{"series": "Sc on Ga's site in different crystals", "what_changes": "the host, in order of its band gap", "about": "These values are gathered from the members' own records, and the series may have further members that aren't given here. A pair of members is compared in the methods that have both. The methods disagree on it if two put it in opposite orders, each by more than any stated margin, and it's otherwise too close to tell if one is within that margin. Signs are counted likewise. A percentage is null where the mean size is within the margin. Agreement between methods doesn't show that they're right.", "quantities": [{"quantity": "formation energy from the elements at 0 K, with the Fermi level in mid-gap, in eV", "methods_and_checks": ["The guest comes from its element at 0 K, and any atom that it replaces returns to its own, so no compound limits their chemical potentials. The Fermi level is in the middle of HSE06's gap, and each method has its own lowest charge there. The elements have r²SCAN's structures and magnetic orders in each method, but for weak moments and moves worth under 0.05 eV, and any change that r²SCAN found in a larger supercell is added in each. Unless it's noted otherwise, the r²SCAN and rev-vdW-DF2 values are VASP's, shifted by our DFT code's difference from it on single points in r²SCAN. The HSE06 value comes from the same code and supercells as its levels, with no dispersion forces. The rev-vdW-DF2 value comes from single points in VASP on r²SCAN's structures and spins, at each charge within 0.5 eV of the lowest in r²SCAN. HSE06's and rev-vdW-DF2's formation energies haven't been checked against measurements."], "members": [{"member": "GaSb (F-43m)", "note": "HSE06's value rests on elemental Sc, and a hybrid is poorly suited to a metal with partly filled d bands.", "r²SCAN+rVV10": -0.14, "HSE06": -0.07, "rev-vdW-DF2": 0.07}, {"member": "GaAlSb2 (P-4m2)", "note": "HSE06's value rests on elemental Sc, and a hybrid is poorly suited to a metal with partly filled d bands.", "r²SCAN+rVV10": -0.32, "HSE06": -0.25, "rev-vdW-DF2": -0.1}, {"member": "GaAs (F-43m)", "note": "HSE06's value rests on elemental Sc, and a hybrid is poorly suited to a metal with partly filled d bands.", "r²SCAN": -0.63, "HSE06": -0.56, "rev-vdW-DF2": -0.39}, {"member": "Ga7AlAs8 (F-43m)", "note": "HSE06's value rests on elemental Sc, and a hybrid is poorly suited to a metal with partly filled d bands.", "r²SCAN": -0.67, "HSE06": -0.61, "rev-vdW-DF2": -0.44}, {"member": "Ga3AlAs4 (P-43m)", "note": "HSE06's value rests on elemental Sc, and a hybrid is poorly suited to a metal with partly filled d bands.", "r²SCAN": -0.71, "HSE06": -0.66, "rev-vdW-DF2": -0.46}, {"member": "GaAlAs2 (P-4m2)", "note": "HSE06's value rests on elemental Sc, and a hybrid is poorly suited to a metal with partly filled d bands.", "r²SCAN": -0.79, "HSE06": -0.71, "rev-vdW-DF2": -0.55}, {"member": "ZnInGaO4 (R3m)", "note": "HSE06's value rests on elemental Sc, and a hybrid is poorly suited to a metal with partly filled d bands.", "r²SCAN": -3.87, "HSE06": -3.95, "rev-vdW-DF2": -3.77}, {"member": "GaP (F-43m)", "note": "HSE06's value rests on elemental Sc, and a hybrid is poorly suited to a metal with partly filled d bands.", "r²SCAN": -0.56, "HSE06": -0.54, "rev-vdW-DF2": -0.41}, {"member": "Ga3AlP4 (P-43m)", "note": "HSE06's value rests on elemental Sc, and a hybrid is poorly suited to a metal with partly filled d bands.", "r²SCAN": -0.57, "HSE06": -0.58, "rev-vdW-DF2": -0.4}, {"member": "GaAl3P4 (P-43m)", "note": "HSE06's value rests on elemental Sc, and a hybrid is poorly suited to a metal with partly filled d bands.", "r²SCAN": -0.73, "HSE06": -0.74, "rev-vdW-DF2": -0.55}, {"member": "GaN (P6_3mc)", "note": "HSE06's value rests on elemental Sc, and a hybrid is poorly suited to a metal with partly filled d bands.", "r²SCAN": -1.97, "HSE06": -1.99, "rev-vdW-DF2": -1.89}, {"member": "Ga2O3 (C2/m)", "note": "HSE06's value rests on elemental Sc, and a hybrid is poorly suited to a metal with partly filled d bands.", "r²SCAN": -4.16, "HSE06": -4.26, "rev-vdW-DF2": -4.03}, {"member": "Ga2O3 (R-3c)", "note": "HSE06's value rests on elemental Sc, and a hybrid is poorly suited to a metal with partly filled d bands.", "r²SCAN": -3.99, "HSE06": -4.12, "rev-vdW-DF2": -3.87}, {"member": "GaAl7N8 (Cm)", "note": "HSE06's value rests on elemental Sc, and a hybrid is poorly suited to a metal with partly filled d bands.", "r²SCAN": -1.78, "HSE06": -1.82, "rev-vdW-DF2": -1.73}], "agreement": {"margin": 0.1, "all methods": {"on_each_member's_sign": {"agree": 12, "disagree": 0, "too_close_to_tell": 2}, "on_each_pair's_order": {"agree": 74, "disagree": 0, "too_close_to_tell": 17}}, "rev-vdW-DF2 against HSE06": {"on_each_member's_sign": {"agree": 12, "disagree": 0, "too_close_to_tell": 2}, "on_each_pair's_order": {"agree": 76, "disagree": 0, "too_close_to_tell": 15}, "mean_difference": 0.167, "mean_absolute_difference_as_percent_of_the_mean_size": 11.2, "mean_absolute_difference_in_changes_between_members_as_percent_of_their_mean_size": 3.3}, "r²SCAN against HSE06": {"on_each_member's_sign": {"agree": 12, "disagree": 0}, "on_each_pair's_order": {"agree": 51, "disagree": 0, "too_close_to_tell": 15}, "mean_difference": 0.00917, "mean_absolute_difference_as_percent_of_the_mean_size": 3.3, "mean_absolute_difference_in_changes_between_members_as_percent_of_their_mean_size": 5.0}, "r²SCAN+rVV10 against HSE06": {"on_each_member's_sign": {"agree": 1, "disagree": 0, "too_close_to_tell": 1}, "on_each_pair's_order": {"agree": 1, "disagree": 0}, "mean_difference": -0.07, "mean_absolute_difference_as_percent_of_the_mean_size": 43.8, "mean_absolute_difference_in_changes_between_members_as_percent_of_their_mean_size": 0.0}}}]}